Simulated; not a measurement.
{"formula": "CsHg2InCl4", "space_group": "P1", "property": "refractive index and optical absorption", "method": {"name": "r²SCAN+rVV10 by independent particles, moved to HSE06's gap, without excitons, local fields, phonons or spin–orbit coupling", "program": "dft", "known_error": "In our tests on 54 crystals with direct gaps over 1.2 eV, it missed the refractive index measured below the gap by 3% on average, while Abbe numbers were about a quarter too high, and absorption near the edge was often only half the measured."}, "notes": ["If p, d or f levels of Hg form a band edge, spin–orbit coupling mixes them, which can brighten a weak or forbidden transition, though not one that parity forbids, and can shrink the spread between polarisations.", "The onsets share the error of HSE06's gap. In our tests on 150 semiconductors to which it gave 1 to 4 eV, HSE06 missed the measured gap by 0.3 eV on average, and was up to about 1 eV too narrow in ionic ones.", "Coordinates of k are in the reciprocal axes of the conventional cell.", "The remaining notes are on the crystal's structure and ground state.", "The gap of a halide in r²SCAN+rVV10 is typically 25 to 35% too narrow, by our tests."], "caution": "The crystal's structure or ground state is in some doubt; see the notes after the results.", "structure": {"cell": {"a": 6.214, "b": 6.649, "c": 6.528, "alpha": 100.96, "beta": 101.24, "gamma": 97.21}, "sites": [["Cs", "1a", 0, 0, 0], ["Hg", "1a", 0.1387, 0.5961, 0.3316], ["Hg", "1a", 0.6757, 0.8081, 0.4154], ["In", "1a", 0.5166, 0.3927, 0.8202], ["Cl", "1a", 0.2536, 0.1324, 0.5622], ["Cl", "1a", 0.4319, 0.7347, 0.8704], ["Cl", "1a", 0.5551, 0.2713, 0.1447], ["Cl", "1a", 0.8746, 0.4277, 0.7417]], "relaxed_in": "r²SCAN+rVV10", "starting_structure": "a calculated one from the Alexandria database"}, "values": {"refractive_index_at_long_wavelengths": 1.98, "electronic_permittivity": 3.91, "refractive_index_at_589_nm": 2.07, "refractive_index_at_589_nm_by_polarisation": {"at 18° from c": 1.98, "at 27° from b": 2.02, "at 4° from a": 2.2}, "birefringence_at_long_wavelengths": 0.144, "birefringence_at_589_nm": 0.22, "abbe_number": 12, "onset_of_direct_absorption_at_1_per_μm_eV": 3.03, "onset_above_band_gap_eV": 0.22, "onset_of_direct_absorption_at_10_per_μm_eV": 3.85, "direct_absorption_at_589_nm_per_μm": 0, "efficiency_of_an_ideal_solar_cell_0.5_μm_thick_by_direct_absorption_percent": 3.8}, "ground_state": {"method": "r²SCAN+rVV10", "program": "dft", "energy_above_hull_meV_per_atom": 134, "magnetic_order": "none"}, "notes_on_the_results": {"notes": ["Every transition is moved up by 0.35 eV, which makes the least direct gap 3.03 eV, as in HSE06. The band gap in HSE06 is 2.81 eV, and without phonons nothing is absorbed between the two.", "The transition across r²SCAN+rVV10's least direct gap, at a point near k = (0.08, 0.31, −0.08), is weak: its Kane energy 2|p|²/m is 0.44 eV, as a mean over polarisations. The first transition at that point whose mean Kane energy is 1 eV or more lies 0.97 eV higher.", "Some polarisation reaches 1 per μm at 3.03 eV, and each has done so by 3.70 eV. But they don't all reach it at once until 3.92 eV.", "Up to 10 eV, the mean ε₂, smoothed by 0.1 eV, has 5 peaks, of which the lowest in energy and the most prominent are 0.82 at 3.2 eV, 3.4 at 4.2 eV, 4.7 at 5.7 eV and 3.7 at 7.2 eV.", "Sunlight (AM1.5G) offers 3.1 mA/cm² above the band gap of 2.81 eV, of which a film 500 nm thick on a mirror, with no reflection at its front, absorbs 1.7 by direct transitions. With only the radiative loss of a perfect absorber with that gap, a film's efficiency would be 3.8%.", "The remaining notes are on the crystal's structure and ground state.", "The crystal's relaxation moved far from the starting structure."]}, "run_times": {"this_property": ["HSE06 single point with band energies (8 atoms, 48 k-points, bands at 6 k-points): 46 s on 16 vCPUs (Intel Xeon).", "r²SCAN+rVV10 single point with independent-particle optics (8 atoms, 75 k-points, 90 bands, k·p interpolation between the k-points): 1.9 min on 4 vCPUs (Intel Xeon).", "r²SCAN+rVV10 single point with independent-particle optics (8 atoms, 75 k-points, 1 k-point for the optics, 19 empty bands): 75 s on 4 vCPUs (Intel Xeon).", "Together these used 25 vCPU-minutes."]}}